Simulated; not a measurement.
{"material": "A free film of tetragonal (P4₂/nmc) ZrO2 with (001) faces, 12 layers of cations thick, at its crystal's own lattice, bare", "series": ["A free film of tetragonal (P4₂/nmc) ZrO2 with (001) faces, at its crystal's own lattice, bare. What changes is the thickness.", "A free film of a compound in the phase tetragonal (P4₂/nmc) with (001) faces, 12 layers of cations thick, at its crystal's own lattice, bare. What changes is the compound.", "A free film of ZrO2 with faces that come from the fluorite cube's {100}, 12 layers of cations thick, at its crystal's own lattice, bare. What changes is the phase and its face."], "method": "Plane-wave PAW DFT in VASP 6.6.1, with static nuclei and a 600 eV cutoff, on a neutral periodic film of Zr24O48 with 14 Å of vacuum and a dipole correction. It was cut from the crystal's r²SCAN+rVV10 structure (indexed on a cell of 3.595, 3.595 and 5.204 Å at 90.0°, 90.0° and 90.0°), with a face of 5.084 × 5.084 Å at 90.0°. Energies are on a 2×2 k-mesh that is shifted off Γ. Levels are on a 2×2 one with Γ, which can miss a band's edge, and so are HSE06's energies, as differences from r²SCAN+rVV10's. One-shot HSE06 is HSE06's energy and levels on r²SCAN+rVV10's orbitals, without self-consistency. There is no vibrational energy, substrate or electrode. The learned potential PET-MAD, with an electrostatic term of ours, relaxed 153 arrangements of a face on 1 cut between the layers of cations, with the inside held, and then 14 whole films. It also relaxed 1 start made from the forms that like films take at another thickness or strain, in a smaller cell or in a like compound. With steps from PET-MAD, r²SCAN+rVV10 relaxed 1 structure. No larger cell was searched, and no other phase unless this film or a like one fell into it. Every atom was free, with no symmetry. The other functionals' values are single points on that structure and on its crystal's. By our own marks, a film keeps its phase if at most a twentieth of its middle layers' bonds break, as few are new, and as vectors they lie within 0.3 Å of the crystal's on average, and keep 40% of the differences between their lengths. A bond that moves by over 1.2 Å counts as broken.", "known_errors": ["r²SCAN+rVV10's bare surface energies, as means over Wulff shapes, against 17 measured on oxides, nearly all by calorimetry on powders: 28% off on average (our mark is 25%), and 7 are too large in size; the changes between them are 79% off (mark 50%), and 37 of 49 go the right way. This missed our marks. The measurements disagree too: monoclinic ZrO2 has 3.45 J/m² by its heat of solution (Radha et al., 2009), and 1.93 by that of adsorbing water (Drazin and Castro, 2015).", "r²SCAN+rVV10's shifts of the outer atoms, against 18 from diffraction on TiO2, Al2O3, MgO and ZnO: 64% off on average (our mark is 40%), and 12 are too large in size; 16 of 18 have the right sign. This missed our marks.", "The crystals' ionisation energies in HSE06, one-shot or self-consistent, against 9 from photoemission on oxides and GaN: 7% off on average (our mark is 10%), and 3 are too large in size; the changes between them are 71% off (mark 50%), and 24 of 27 go the right way. This missed our marks.", "A search with twice the effort, from another seed, found a lower form, by over 0.02 J/m², in 0 of 40 bare films that keep their phase. The largest gain was 0.00 J/m², or 0% of their mean surface energy.", "The records give the forms so found, but a film with no such start may have missed as much.", "In PBEsol, Quantum ESPRESSO's energies for each area differ from VASP's by 1.1% on average, in 82 of our bare films.", "On average over the 319 of our bare ZrO2 films that had both, one-shot HSE06 differs from self-consistent HSE06 by 0.2% in the energy for each area, +0.05 eV (+0.6%) in the ionisation energy and +0.12 eV (+2.4%) in the gap."], "thickness_at_the_crystal's_density_nm": 3.12, "r²SCAN+rVV10_phase": "Of the 80 bonds that its middle has as cut, it has broken 0, and it has made 0 new. As vectors they lie 0.01 Å from the crystal's, and have 103% of the differences between their lengths. The coordination there is 6.6. So it keeps its phase.", "energies": {"about": "The film's energy over that of its crystal, for the area of its two faces, so it's their mean.", "surface_energy_J_per_m2": {"r²SCAN+rVV10": 1.65, "r²SCAN": 1.381, "PBEsol": 1.359, "LDA": 1.678, "one-shot HSE06": 1.27, "spread_as_percent_of_the_main_value": 25}, "the_compound's_usual_phase": "monoclinic (P2₁/c)", "the_film's_energy_over_that_phase's_crystal_meV_per_cation": {"r²SCAN+rVV10": 282.7, "r²SCAN": 265.5, "PBEsol": 261.3, "LDA": 280.3, "one-shot HSE06": 267.3}, "its_own_crystal's_part_of_that_meV_per_cation": {"r²SCAN+rVV10": 60.9, "r²SCAN": 79.8, "PBEsol": 78.7, "LDA": 54.7, "one-shot HSE06": 96.6}}, "r²SCAN+rVV10_stress": {"about": "The film's stress beyond its crystal's, as the mean of its two faces. It's positive where a face would shrink, and x is along the cell's first axis.", "surface_stress_N_per_m": {"xx": 2.12, "yy": 2.12, "xy": -5.88}}, "levels_eV": {"the_top's_vacuum_over_the_bottom's": {"r²SCAN+rVV10": 0.0, "r²SCAN": 0.0, "PBEsol": 0.0, "LDA": 0.0}, "about_the_edges": "Against the vacuum beside each face. The film's own edges are its last filled and first empty levels, wherever in the film they lie. The crystal's edges are those of the bulk, placed by the mean potential at the middle layers' cations, so they leave out surface states and confinement.", "the_film's_own_edges": {"r²SCAN+rVV10": {"top": {"ionisation_energy": 7.6, "electron_affinity": 3.69}, "bottom": {"ionisation_energy": 7.6, "electron_affinity": 3.69}, "gap": 3.91}, "one-shot HSE06": {"top": {"ionisation_energy": 8.37, "electron_affinity": 3.24}, "bottom": {"ionisation_energy": 8.37, "electron_affinity": 3.24}, "gap": 5.13}}, "the_crystal's_edges": {"r²SCAN+rVV10": {"top": {"ionisation_energy": 8.17, "electron_affinity": 3.59}, "bottom": {"ionisation_energy": 8.17, "electron_affinity": 3.59}, "gap": 4.58}, "one-shot HSE06": {"top": {"ionisation_energy": 8.9, "electron_affinity": 3.09}, "bottom": {"ionisation_energy": 8.9, "electron_affinity": 3.09}, "gap": 5.8}}}, "r²SCAN+rVV10_structure": {"about": "Coordinations are Hoppe's effective ones, with their weighted bond lengths. An anion's charge is Bader's, with its hydrogens'. A face's anions are those down to 1.2 Å under its outer layer of cations.", "space_group_within_0.05_A": "Pmmn", "its_cut_leaves_two_like_faces": true, "the_crystal": {"coordination": 6.7, "bond_A": 2.156, "bader_charge_e": 2.69, "anions": ["8 O on 4 cations at 2.23 Å, -1.34 e"]}, "layers_of_cations_from_the_top": {"coordination": [4.6, 5.8, 6.3, 6.5, 6.6, 6.6, 6.6, 6.6, 6.5, 6.3, 5.8, 4.6], "bond_A": [2.055, 2.119, 2.142, 2.15, 2.153, 2.154, 2.155, 2.153, 2.15, 2.142, 2.119, 2.055], "bader_charge_e": [2.6, 2.67, 2.68, 2.68, 2.68, 2.68, 2.68, 2.68, 2.68, 2.68, 2.67, 2.6]}, "spacings_between_them_A": [2.647, 2.627, 2.613, 2.61, 2.606, 2.608, 2.607, 2.61, 2.613, 2.627, 2.647], "their_changes_from_the_crystal's_percent": [1.7, 0.9, 0.4, 0.3, 0.2, 0.2, 0.2, 0.3, 0.4, 1.0, 1.7], "each_face's_anions_and_any_foreign_ones_inside": {"top": ["2 O on 2 cations at 2.03 Å, -1.27 e", "2 O on 4 cations at 2.25 Å, -1.34 e"], "bottom": ["2 O on 2 cations at 2.03 Å, -1.27 e", "2 O on 4 cations at 2.25 Å, -1.34 e"]}, "cell_A": [[5.084, 0.0, 0.0], [0.0, 5.084, 0.0], [0.0, 0.0, 44.7]], "fractional_positions": {"O": "0.2459 0.7533 0.8433; 0.7459 0.2533 0.8433; 0.2455 0.2538 0.8013; 0.7455 0.7538 0.8013; 0.2451 0.7542 0.7849; 0.7451 0.2542 0.7849; 0.2451 0.2549 0.7407; 0.7451 0.7549 0.7407; 0.2452 0.7550 0.7269; 0.7452 0.2550 0.7269; 0.2453 0.2549 0.6815; 0.7453 0.7549 0.6815; 0.2455 0.7548 0.6688; 0.7455 0.2548 0.6688; 0.2463 0.2545 0.6228; 0.7463 0.7545 0.6228; 0.2463 0.7545 0.6106; 0.7463 0.2545 0.6106; 0.2467 0.2538 0.5644; 0.7467 0.7538 0.5644; 0.2468 0.7537 0.5523; 0.7468 0.2537 0.5523; 0.2471 0.2538 0.5060; 0.7471 0.7538 0.5060; 0.2471 0.7538 0.4940; 0.7471 0.2538 0.4940; 0.7471 0.7538 0.4477; 0.2471 0.2538 0.4477; 0.2470 0.7540 0.4356; 0.7470 0.2540 0.4356; 0.2468 0.2550 0.3895; 0.7467 0.7550 0.3895; 0.2467 0.7552 0.3772; 0.7467 0.2552 0.3772; 0.2462 0.2555 0.3312; 0.7462 0.7555 0.3312; 0.2460 0.7557 0.3185; 0.7460 0.2557 0.3185; 0.2461 0.2565 0.2731; 0.7461 0.7565 0.2731; 0.7462 0.2565 0.2593; 0.2462 0.7565 0.2593; 0.7462 0.7562 0.2152; 0.2462 0.2562 0.2152; 0.7463 0.2561 0.1987; 0.2463 0.7561 0.1987; 0.7464 0.7562 0.1567; 0.2464 0.2562 0.1567", "Zr": "0.9960 0.0032 0.8223; 0.4960 0.5032 0.8223; 0.4947 0.0046 0.7631; 0.9947 0.5046 0.7631; 0.9951 0.0050 0.7043; 0.4951 0.5050 0.7043; 0.4960 0.0042 0.6459; 0.9960 0.5042 0.6459; 0.4960 0.5043 0.5875; 0.9960 0.0043 0.5875; 0.4969 0.0035 0.5292; 0.9969 0.5035 0.5292; 0.9971 0.0037 0.4708; 0.4971 0.5037 0.4708; 0.9962 0.5046 0.4125; 0.4962 0.0046 0.4125; 0.4967 0.5050 0.3541; 0.9967 0.0050 0.3541; 0.9955 0.5060 0.2957; 0.4955 0.0060 0.2957; 0.9959 0.0064 0.2369; 0.4959 0.5064 0.2369; 0.9963 0.5061 0.1777; 0.4963 0.0061 0.1777"}}, "run_times": ["a crystal's r²SCAN+rVV10 relaxation in VASP, with steps from PET-MAD, 2 runs (12 atoms): 274 to 305 s each on 16 vCPUs (AMD EPYC).", "a search of the faces with the learned potential PET-MAD, 2 runs (72 atoms): 182 to 445 s each on 16 vCPUs (AMD EPYC, Intel Xeon).", "a film's r²SCAN+rVV10 relaxation in VASP, with steps from PET-MAD (72 atoms): 1,345 s on 32 vCPUs (AMD EPYC).", "relaxations with the learned potential PET-MAD (72 atoms): 85 s on 8 vCPUs (AMD EPYC).", "a film's single points in VASP, in r²SCAN+rVV10, r²SCAN, PBEsol and the LDA, with Bader's charges by critic2 (72 atoms): 1,588 s on 32 vCPUs (AMD EPYC).", "a film's one-shot HSE06 single point in VASP, after one in r²SCAN+rVV10 (72 atoms): 1,584 s on 16 vCPUs (AMD EPYC).", "a crystal's single points in VASP, in r²SCAN+rVV10, r²SCAN, PBEsol and the LDA, with Bader's charges by critic2 (12 atoms): 151 s on 8 vCPUs (AMD EPYC).", "a crystal's one-shot HSE06 single point in VASP, after one in r²SCAN+rVV10, 3 runs (12 atoms): 97 to 197 s each on 8 vCPUs (AMD EPYC).", "a crystal's single points in VASP, in r²SCAN+rVV10, r²SCAN, PBEsol and the LDA, with Bader's charges by critic2, 2 runs (12 atoms): 155 to 179 s each on 16 vCPUs (AMD EPYC)."]}